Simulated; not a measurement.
{"fragment": "Ir(acac)2", "formula": "IrC10H14O4", "abbreviations": {"acac": "acetylacetonate, C5H7O2"}, "face": "IrSi(011)", "about": "Part of a network of reactions for the thermal atomic layer deposition of IrSi on itself. The slab was cut from the crystal at rev-vdW-DF2's lattice (a = 5.556, b = 3.295, c = 6.265 Å), and is 7.4 Å thick, with its lowest 50% of atoms held and Si outermost. In rev-vdW-DF2 it had the lowest surface energy, by only 1 to 3%, of 38 endings of 9 low-index faces that aren't polar, each in its smallest cell, at chemical potentials midway between those of the film's equilibria with its two neighbouring solids. In rev-vdW-DF2's tests of this slab with Cl, CO and an adatom, a finer k-mesh than the energies' moved an energy of adsorption by up to 0.03 eV (1.6%), and more held layers by 0.07 eV (4.1%), where the percentages are of those energies' mean size.", "method": "Plane-wave PAW DFT. rev-vdW-DF2 made the structures and vibrations, from starts that learned potentials proposed, and r²SCAN+rVV10, optB88-vdW and RPBE are single points on those structures. optB88-vdW is close kin to rev-vdW-DF2, so their agreement shows little, and RPBE has no dispersion, so it binds large fragments too weakly. A star marks what is adsorbed. Each fragment is alone in its cell on a clean face, where a film that grows is crowded and rough. Energies are electronic, with no zero-point energy unless they say so. The slab is Ir48Si48, with its lowest 48 atoms held, in a cell of 1.57 nm² by 25 Å, with a dipole correction. Its k-mesh is 2×2 shifted for structures and 2×2 shifted for energies, which are extrapolated from a Gaussian smearing of 0.2 eV. Each energy had a search for lower electronic states. rev-vdW-DF2's also tested for a magnet, and the other methods have spin only where it found one. Free molecules and solids were relaxed in rev-vdW-DF2 too, in cells and meshes of their own, and each method has one cutoff for them and the slab. Atoms count as bonded within 1.22 times the sum of their covalent radii plus 0.1 Å, and hollows of different stacking aren't told apart. Wavenumbers are with the slab held still, so by the reduced mass the stretch of a bond to one of its atoms is too low, by up to about half where that atom is much the lighter.", "search": "The learned potential PET-MAD relaxed 112 starts, which were made by docking it at random sites. It then tried 96 changes to the lowest. Another learned potential relaxed 144 more starts. DFT relaxed 2 of the proposed structures.", "known_errors": ["Against 9 binding energies of H, O and small molecules on Ru, Rh and Ir, derived from measurements, the mean absolute error was 0.33 eV (29% of the mean size) in rev-vdW-DF2, 0.49 (43%) in r²SCAN+rVV10, 0.33 (29%) in optB88-vdW and 0.29 (25%) in RPBE. In rev-vdW-DF2, all of them were too strong. RPBE's error is mostly that of NH₃ and two alkanes, which it binds too weakly or not at all. In rev-vdW-DF2, 7 differences between them of over 0.2 eV (0.61 on average) were 25% off, and 100% had the right sign. So rev-vdW-DF2 missed our pass mark (0.2 eV and 25%, with differences under 50% off and 85% right in sign). Trends between faces are barely tested. No measured case had a halogen, a precursor or a large ligand, or was on Mo or a compound.", "In all 26 whole reactions that were checked against tabulated enthalpies (of metal halides, carbonyls and RuO₄), all four methods put the way from the gaseous precursor to the film too far uphill, by a mean 1.6 to 1.9 eV a molecule (47% to 57% of the mean size). Their spread doesn't show this error, and how it's shared among the steps is unknown.", "A random 75 early fragments were searched again, about three times as hard and from another seed. In rev-vdW-DF2 that found a state over 0.1 eV lower (3% of a mean formation energy) in 6 of them, by at most 0.8 eV. The larger ones among them had had about 50 to 65 starts on PET-MAD, where later ones have 112."], "first_starts_that_became_something_else_on_PET-MAD": {"Ir(CH3C(O)CHC(CH3)(O)OC(CH3)CHC(CH3)O)*": 1, "Ir(acac)* + acac*": 1}, "formation_energy_eV": {"reaction": "Ir(solid) + 10 CH4(g) + 4 H2O(g) → Ir(acac)2* + 17 H2(g)", "rev-vdW-DF2": 8.52, "r²SCAN+rVV10": 9.34, "optB88-vdW": 8.0, "RPBE": 12.45, "range": "4.45 eV, 46% of their mean size (1.34 eV without RPBE)", "signs": "agree"}, "in_rev-vdW-DF2": {"bonded": "Ir to 4 Ir and 2 Si; O to 1 Si (×2)", "bonds_to_the_slab_Å": {"Ir1–Si(s)": [2.25, 2.49], "Ir1–Ir(s)": [2.65, 2.83, 2.86, 2.94], "O7–Si(s)": [1.71], "O29–Si(s)": [1.72]}, "own_bonds_Å": {"C2–C6": 1.49, "C6–O7": 1.32, "C6–C8": 1.38, "C8–C10": 1.43, "C10–C11": 1.5, "Ir1–O15": 2.1, "C10–O15": 1.26, "C16–C20": 1.5, "Ir1–O21": 2.11, "C20–O21": 1.26, "C20–C22": 1.44, "C22–C24": 1.38, "C24–C25": 1.49, "C24–O29": 1.33}, "bader_charge_e": -1.82, "bader_charges_e": {"Ir1": -0.27, "C2": 0.02, "C6": 0.66, "O7": -1.35, "C8": -0.02, "C10": 0.82, "C11": -0.0, "O15": -1.07, "C16": -0.01, "C20": 0.82, "O21": -1.1, "C22": -0.05, "C24": 0.65, "C25": 0.01, "O29": -1.34}, "work_function_eV": {"clean": 4.95, "with_it": 3.85}, "d_band_centre_of_the_bonded_atoms_when_clean_eV": -2.11, "largest_move_of_a_slab_atom_Å": 0.39, "poses_and_their_eV_above_it_on_the_structures_mesh": [["Ir to 4 Ir and 2 Si; O to 1 Si (×2)", 0.0], ["Ir to 2 Ir; C to 1 Ir (×4); O to 1 Si (×3)", 1.1]], "structure_Å": "Ir1 0.00 0.00 0.86; C2 -0.61 -5.83 3.32; H3 -1.06 -6.43 2.51; H4 0.39 -6.26 3.51; H5 -1.24 -5.90 4.21; C6 -0.47 -4.42 2.84; O7 0.44 -4.22 1.90; C8 -1.25 -3.41 3.35; H9 -1.97 -3.67 4.12; C10 -1.23 -2.04 2.91; C11 -2.27 -1.09 3.41; H12 -3.06 -0.98 2.64; H13 -1.83 -0.09 3.55; H14 -2.74 -1.44 4.34; O15 -0.35 -1.66 2.09; C16 2.25 2.40 2.79; H17 1.40 2.61 3.47; H18 3.15 2.93 3.13; H19 1.96 2.80 1.80; C20 2.44 0.92 2.68; O21 1.47 0.18 2.36; C22 3.72 0.33 2.98; H23 4.45 0.94 3.51; C24 4.12 -0.95 2.62; C25 5.48 -1.47 2.95; H26 6.02 -0.81 3.65; H27 5.39 -2.48 3.37; H28 6.05 -1.56 2.01; O29 3.38 -1.78 1.89; Si(s) 0.15 0.02 -1.63; Ir(s) 0.87 -2.20 -0.89; Ir(s) 0.35 2.32 -0.77; Ir(s) 2.39 0.37 -0.61; Ir(s) -1.75 -1.23 -0.71; Si(s) -1.75 1.30 0.31; Si(s) 0.57 -4.41 0.20; Si(s) 3.13 -1.83 0.19"}, "run_times": ["a search for a fragment's poses with the learned potential PET-MAD (125 atoms): 1,557 s on 16 vCPUs (AMD EPYC).", "relaxations with a learned potential, and not DFT (125 atoms): 31 s on one shared H100.", "rev-vdW-DF2 relaxation of a slab, 3 runs (96 to 125 atoms): 55 to 952 s each on 16 vCPUs (AMD EPYC, Intel Xeon).", "rev-vdW-DF2 single point on a slab, with a search for lower electronic states, 3 runs (96 to 125 atoms): 29 to 272 s each on 16 vCPUs (AMD EPYC).", "r²SCAN+rVV10 single point on a slab, with a search for lower electronic states, 2 runs (96 to 125 atoms): 116 to 152 s each on 16 vCPUs (AMD EPYC).", "optB88-vdW single point on a slab, with a search for lower electronic states, 2 runs (96 to 125 atoms): 31 to 92 s each on 16 vCPUs (AMD EPYC, Intel Xeon).", "RPBE single point on a slab, with a search for lower electronic states, 2 runs (96 to 125 atoms): 21 to 62 s each on 16 vCPUs (AMD EPYC, Intel Xeon).", "rev-vdW-DF2 force constants of an adsorbate by finite differences in the DFT code, 5 runs (125 atoms): 589 to 2,457 s each on 16 vCPUs (AMD EPYC, Intel Xeon)."]}